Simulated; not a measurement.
{"formula": "KTl2In3Cl6", "space_group": "C2/m", "property": "Bader charges", "method": {"name": "r²SCAN+rVV10, with Bader's analysis of the density", "program": "our DFT code", "known_error": "In our tests on over 100 crystals, our DFT code's and VASP's mean charges of an element differed by 0.01 e in the median, and by about 0.3 e at most, in perchlorates, where our DFT code's match a calculation with all the electrons."}, "notes": ["A Bader charge is not an oxidation state: in a salt it's usually smaller, and in an alloy it also counts how the atoms share the space.", "Our own script averages the atoms' charges, and gives any maximum of the density on a bond between two like atoms of a non-metal or metalloid to those atoms.", "The values leave out spin–orbit coupling.", "The remaining notes are on the crystal's structure and ground state.", "Without spin–orbit coupling, the gap in r²SCAN+rVV10 of a halide of Tl or Pb is typically about 10% too narrow.", "With spin–orbit coupling a gap in r²SCAN+rVV10 is usually too narrow, so it needn't be nearer the real one than the gap without."], "values": {"mean_charges_e": {"K": 0.85, "Tl": 0.72, "In": 0.78, "Cl": -0.77}, "mean_basin_volumes_Å3": {"K": 20.6, "Tl": 32.3, "In": 31.0, "Cl": 33.4}}, "structure": {"cell": {"a": 7.784, "b": 13.283, "c": 7.741, "beta": 108.87}, "sites": [["K", "2a", 0, 0, 0], ["Tl", "4g", 0, 0.3348, 0], ["In", "2d", 0, 0.5, 0.5], ["In", "4h", 0, 0.1687, 0.5], ["Cl", "4i", 0.2326, 0, 0.7386], ["Cl", "8j", 0.2399, 0.1617, 0.2409]], "relaxed_in": "r²SCAN+rVV10", "starting_structure": "a calculated one from the Alexandria database"}, "ground_state": {"method": "r²SCAN+rVV10", "program": "our DFT code", "energy_above_hull_meV_per_atom": 85, "magnetic_order": "none"}, "run_times": {"this_property": ["Our DFT code, r²SCAN+rVV10 single point with Bader charges (12 atoms, 96 k-points): 15 s on 16 vCPUs (Intel Xeon)."]}}